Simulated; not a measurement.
{"formula": "La3CSe2", "space_group": "C2/c", "property": "Bader charges", "method": {"name": "r²SCAN+rVV10, with Bader's analysis of the density", "program": "our DFT code", "known_error": "In our tests on over 100 crystals, our DFT code's and VASP's mean charges of an element differed by 0.01 e in the median, and by about 0.3 e at most, in perchlorates, where our DFT code's match a calculation with all the electrons."}, "notes": ["Sites are numbered by element in the order of the structure's list, and are given only where an element's atoms differ by 0.05 e or more.", "A Bader charge is not an oxidation state: in a salt it's usually smaller, and in an alloy it also counts how the atoms share the space.", "Our own script averages the atoms' charges, and gives any maximum of the density on a bond between two like atoms of a non-metal or metalloid to those atoms.", "Electrons between the atoms, as in an electride, count as an atom's unless the density has a maximum there."], "caution": "The crystal's structure or ground state is in some doubt; see the notes after the results.", "values": {"mean_charges_e": {"La": 1.61, "C": -2.05, "Se": -1.39}, "charges_of_unlike_sites_e": {"La1": 1.56, "La2": 1.64}, "mean_basin_volumes_Å3": {"La": 22.8, "C": 23.4, "Se": 32.0}}, "structure": {"cell": {"a": 13.431, "b": 6.026, "c": 8.076, "beta": 107.44}, "sites": [["La", "4e", 0, 0.032, 0.25], ["La", "8f", 0.1397, 0.4996, 0.57], ["C", "4e", 0, 0.4538, 0.25], ["Se", "8f", 0.1748, 0.0006, 0.0874]], "relaxed_in": "r²SCAN+rVV10", "starting_structure": "a calculated one from the Alexandria database"}, "ground_state": {"method": "r²SCAN+rVV10", "program": "our DFT code", "energy_above_hull_meV_per_atom": 34, "magnetic_order": "none"}, "notes_on_the_results": {"notes": ["The remaining notes are on the crystal's structure and ground state.", "Another structure of this formula, one from Alexandria in space group Fddd, lies 29 meV per atom below the crystal."]}, "run_times": {"this_property": ["Our DFT code, r²SCAN+rVV10 single point with Bader charges (12 atoms, 288 k-points): 29 s on 16 vCPUs (Intel Xeon)."]}}